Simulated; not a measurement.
{"formula": "Fr3AlH6", "space_group": "Fm-3m", "property": "electric field gradients and quadrupole couplings", "method": {"name": "r²SCAN", "program": "dft", "known_error": "These runs use's own PAW data, which differ from the ground state's."}, "notes": ["The gradients are for atoms at rest. Vzz is the tensor's principal value of largest size. A coupling is the size of eQVzz/h, for the isotope's tabulated quadrupole moment Q (Stone, IAEA, INDC(NDS)-0833, 2021). A site's number counts its element's sites in the structure's order.", "Our tests had no ²H.", "The values leave out spin–orbit coupling.", "The remaining notes are on the crystal's structure and ground state.", "Nearly all the compounds of Fr from which the hull is built are copies of like elements' compounds, so a missing competing phase is likelier than usual.", "The gap in r²SCAN is typically 20 to 30% too narrow, by our tests."], "values": {"sites": {"Fr1": {"Vzz_1e21_V_per_m2": 0.0}, "Fr2": {"Vzz_1e21_V_per_m2": 0.0}, "Al": {"Vzz_1e21_V_per_m2": 0.0}, "H": {"Vzz_1e21_V_per_m2": 0.6, "asymmetry": 0.0, "Vzz_axis": "along ⟨100⟩ (towards a neighbouring Al)", "isotope": "2H", "quadrupole_coupling_size_MHz": 0.041, "highest_NQR_line_MHz": 0.031}}}, "structure": {"cell": {"a": 9.382}, "sites": [["Fr", "4a", 0, 0, 0], ["Fr", "8c", 0.25, 0.25, 0.25], ["Al", "4b", 0.5, 0.5, 0.5], ["H", "24e", 0.3106, 0, 0]], "relaxed_in": "r²SCAN", "starting_structure": "a guess, made by putting other elements into another crystal's structure, with its cell estimated from like compounds, by learned potentials and a fit to DFT's volumes"}, "ground_state": {"method": "r²SCAN", "program": "dft", "energy_above_hull_meV_per_atom": 11, "magnetic_order": "none"}, "notes_on_the_results": {"notes": ["Among the atoms of H, Vzz lies along 3 different directions.", "The remaining notes are on the crystal's structure and ground state.", "The crystal's relaxation began in space group Immm with 10 atoms in the primitive cell, and ended within 0.03 Å of the higher symmetry of space group Fm-3m."]}, "run_times": {"this_property": ["r²SCAN single point with electric field gradients (10 atoms, 192 k-points): 11 s on 4 vCPUs (Intel Xeon)."]}}